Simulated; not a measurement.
{"formula": "Mg6AgAu5", "space_group": "Cmmm", "property": "orbital make-up of the electronic states", "method": {"name": "r²SCAN, with Löwdin's projections of the states", "program": "our DFT code", "known_error": "In our tests on 61 crystals, our DFT code and VASP agreed within 0.05 eV on a centre and 1 point on a share nine times in ten, but another choice of orbitals often changes a share by 10 to 60% of itself, and typically moves a centre by 0.1 eV, or by 0.3 for an early metal's d and 0.7 for a metal's p."}, "notes": ["Our DFT code projects the states on free atoms' orbitals, made orthogonal by Löwdin's method, and our own script averages over energy, so counts and shares are approximate.", "A shell's centre is the mean energy of the middle 80% of its filled states, over all its element's atoms, and its marks are the means around their 10% and 90% points. Its count includes its share of the bonds, so a formally empty shell has one too.", "Energies are from the Fermi level, and states are counted down to −12 eV. A shell may have gaps between its marks, so its centre is a mean and needn't be a level. Weight in a distant band can pull a mark far out, and the centre too.", "Densities of states are of both spins, and are converged to about 5%, except beside narrow peaks and in dips. Those at the Fermi level are averaged over about 0.1 eV, so beside a steep edge they take in its tail.", "These states are calculated without spin–orbit coupling, which would split Au 5d."], "caution": "Some of these results are doubtful; see the notes after them.", "values": {"filled_shells": {"Ag 4d": {"electrons_per_atom": 9.9, "centre_eV": -5.41, "lower_mark_eV": -6.2, "upper_mark_eV": -4.4}, "Au 5d": {"electrons_per_atom": 9.8, "centre_eV": -5.08, "lower_mark_eV": -6.1, "upper_mark_eV": -4.0}}, "states_at_the_fermi_level_per_eV_per_atom": 0.26, "mean_states_per_eV_per_atom_in_ranges_from_the_fermi_level": {"−1.5 to 0 eV": 0.28, "−0.3 to 0 eV": 0.28, "0 to 0.3 eV": 0.27, "0 to 1.5 eV": 0.26}, "shares_at_the_fermi_level_percent": {"Au 5d": 7, "Ag 4d": 1, "the rest": 92}, "states_at_the_fermi_level_per_eV_per_atom_of_its_element": {"Ag 4d": 0.026, "Au 5d": 0.043}}, "structure": {"cell": {"a": 4.649, "b": 13.975, "c": 6.488}, "sites": [["Mg", "4k", 0, 0, 0.2569], ["Mg", "8n", 0, 0.3312, 0.2494], ["Ag", "2b", 0.5, 0, 0], ["Au", "2c", 0.5, 0, 0.5], ["Au", "4i", 0, 0.1604, 0], ["Au", "4j", 0, 0.1684, 0.5]], "relaxed_in": "r²SCAN", "starting_structure": "a calculated one from the Alexandria database"}, "ground_state": {"method": "r²SCAN", "program": "our DFT code", "energy_above_hull_meV_per_atom": 1, "magnetic_order": "none"}, "notes_on_the_results": {"notes": ["Within 1.5 eV of the Fermi level the density of states, per eV and atom and averaged over about 0.1 eV, is highest (0.29) at −0.95 eV. Within 1.5 eV of the Fermi level it is lowest (0.25) at +1.45 eV.", "The rest of the states lies in shells that aren't named, such as most elements' outer s, or in no orbital, as between the atoms. At the Fermi level it is so large that the named shells are a poor description. Most metals' empty p shells aren't projected on, so their neighbours' counts and shares take in part of that weight."]}, "run_times": {"this_property": ["Our DFT code, r²SCAN single point with density of states (12 atoms, 384 k-points, 2,250-point k-mesh for the density of states): 38 s on 16 vCPUs (AMD EPYC)."]}}